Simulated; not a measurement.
{"formula": "KCaPuCl6", "space_group": "P-31c", "property": "band gap", "method": {"name": "HSE06, without phonons or spin–orbit coupling", "program": "dft", "known_error": "We have no test on such magnets, and in our tests on four magnetic dioxides of actinides HSE06 missed the measured gap by 0.3 eV on average."}, "notes": ["The least direct gap is taken within one spin.", "Spin–orbit coupling, which is left out, splits a partly filled f shell, and may change this gap markedly.", "The remaining notes are on the crystal's structure and ground state.", "A partly filled 5f shell has several states in r²SCAN, and a calculation can end in one that is up to 0.1 eV per atom above the lowest, with another gap and another ranking of the magnetic orders.", "r²SCAN puts the filled 5f levels of plutonium too high and the empty ones too low, so the real gap may be much wider than r²SCAN's, as it was by 1.5 to 2 eV in our tests of three dioxides.", "r²SCAN+rVV10 can choose the wrong magnetic order, or give one to a crystal that really has none."], "caution": "The crystal's structure or ground state is in some doubt; see the notes after the results.", "values": {"band_gap_eV": 3.68, "gap_type": "indirect", "valence_top_at": "Γ", "conduction_bottom_at": "M", "least_direct_gap_eV": 3.71, "least_direct_gap_at": "M", "band_gap_with_spin_orbit_eV": null}, "structure": {"cell": {"a": 7.148, "c": 12.701}, "sites": [["K", "2b", 0, 0, 0], ["Ca", "2c", "1/3", "2/3", 0.25], ["Pu", "2d", "2/3", "1/3", 0.25], ["Cl", "12i", 0, 0.3649, 0.632]], "relaxed_in": "r²SCAN+rVV10", "starting_structure": "a calculated one from the Alexandria database"}, "ground_state": {"method": "r²SCAN+rVV10", "program": "dft", "energy_above_hull_meV_per_atom": 48, "band_gap_eV": 1.12, "band_gap_with_spin_orbit_eV": 0.97, "magnetic_order": "ferromagnetic", "kind_of_order_is_decided_in_this_method": false}, "notes_on_the_results": {"notes": ["Both edges belong to the majority spin.", "HSE06 with spin–orbit coupling isn't set up here for magnets. The change that the coupling makes in r²SCAN+rVV10 would leave a gap of 3.53 eV, but what it does to this partly filled shell there needn't hold in HSE06.", "The remaining notes are on the crystal's structure and ground state.", "The ground state's moments on plutonium are the spins alone, without the orbital moments that spin–orbit coupling brings. The real moments on plutonium, and their order, may be quite different, or they may vanish.", "The magnetic order is undecided, since the lowest states are too close to rank with confidence. The spins lie 7.1 Å or more apart and hardly couple, so they would be paramagnetic at all but the lowest temperatures.", "A distortion to a lower symmetry strains the crystal by up to 0.4% and shifts atoms by up to 0.02 Å, which is averaged out in the structure that is given."]}, "run_times": {"this_property": ["HSE06 single point with band energies, 2 runs (18 atoms, 18 k-points, bands at 4 k-points, spin-polarised): 4.1 to 5.4 min each on 32 vCPUs (Intel Xeon).", "PBEsol+U single point, 2 runs (18 atoms, 4 k-points, spin-polarised): 20 to 40 s each on 4 vCPUs (Intel Xeon).", "PBEsol+U search for the lowest filling of the orbitals (18 atoms, 4 k-points, spin-polarised, light settings): 2.3 min on 4 vCPUs (Intel Xeon).", "Together these used 5.3 vCPU-hours."]}}